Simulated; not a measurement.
{"material": "amorphous SiO₂/largely crystalline HfO₂ with an oxide layer of 75% Sc and 25% Mg", "family": "dipole layers between amorphous silica and largely crystalline hafnia", "design": {"dopant": "Mg", "codopant": "Sc", "share": 75}, "added_cations_1e14_per_cm2": {"Mg": 1.81, "Sc": 5.44}, "method": "Learned potentials made this structure. NEP89 quenched the two films, and PET-MAD relaxed them, and then, with every mass set to 25 u, melted the middle of the stack at 5000 K, held it at 3200 K for 4.5 ps, cooled it to 1400 K in 9 ps and then to 100 K, and relaxed it. r²SCAN at 500 eV (PAW, Γ point, dipole correction) then relaxed it for up to 12 steps, towards 0.12 eV/Å. Atoms tagged 0 stayed where the potentials put them, and those tagged 2 moved as one body. The undoped stacks' and crystalline oxides' values were calculated beforehand in the DFT code, with the same PAW files. A threshold shift is the vacuum step of a blank, which is the same stack with a layer of HfO₂, less this stack's.", "check_against_measurements": "This method missed its check: for six elements, differences between mean shifts were 0.32 V off, where 0.25 was allowed and predicting no change gives 0.44. That supports a large change's direction, and not its size. The other quantities are unchecked. Measured with Sc alone, in other stacks: −0.05 V for a whole film of its oxide, with fixed charge taken out (Adachi et al., ECS Transactions 11(4), 157, 2007).", "limits": "There is no silicon channel, gate metal or fixed charge, and the layer was put at the interface by hand. The potentials have no explicit long-range electrostatics. PET-MAD's energies favour large dipoles more than r²SCAN's do, so it probably exaggerates differences between layers. The slab's free faces can set its gap. The melt's height is fixed by an assumed volume for each oxide, which the added thickness mostly repeats.", "note": "This is one small glass. Its step scatters from glass to glass by 0.6 to 1.2 V, depending on the layer, so only the mean of many is a prediction. A state's shares are as the DFT code divides it among the atoms, and another division would give other shares.", "zero_of_the_shifts": "The blank only adds HfO₂ to HfO₂, which should shift nothing, yet its vacuum step lies 0.26 ± 0.05 V from that of the stack with no layer, for an unknown cause. So the zero of these shifts is unsure by about that much, and those from the blank were mostly more negative than the measured ones. This layer's mean shift is negative from the blank and positive from the stack with no layer, so the calculation doesn't show which way it moves a threshold.", "threshold_shift_of_all_cells_V": {"mean": -0.183, "standard_error": 0.07, "cells": 128, "mean_from_the_stack_with_no_layer": 0.082}, "r2SCAN": {"vacuum_step_hafnia_less_silica_eV": -0.08, "slab_gap_eV": 3.236, "highest_filled_state_shares": {"O": 0.95, "Si": 0.0, "Hf": 0.04, "Mg": 0.0, "Sc": 0.01}, "lowest_empty_state_shares": {"O": 0.52, "Si": 0.42, "Hf": 0.0, "Mg": 0.02, "Sc": 0.05}, "threshold_shift_V": -0.804, "largest_force_left_eV_per_angstrom": 0.068, "dopants": {"Mg": {"effective_coordination_number": 3.48, "oxygen_bond_angstrom": 1.998, "share_of_its_oxygens_on_Si": 0.75, "share_of_its_oxygens_on_Hf": 0.25}, "Sc": {"effective_coordination_number": 4.36, "oxygen_bond_angstrom": 2.027, "share_of_its_oxygens_on_Si": 0.43, "share_of_its_oxygens_on_Hf": 0.61}}, "Si_O_Si_bridges": 39, "oxygens_on_one_Si": 17, "O_O_bonds": 0}, "structure_from_the_learned_potentials": {"cell_angstrom": [10.5, 10.5, 29.0], "elements": "O Si O O O O Si O O O Si O O Si O O Si Si Si O O Si O O O Si Si O Si O O O Si O O Si Si O O Si O Si O Si O O O O Si Si O O Si O O Si O O Si O O O O O O O Si O O O Si O O O Hf O O O O O Hf O O Hf O O Hf O O O Hf O O O Hf O O O Hf O Hf O O O O O O O O O O O Hf O O Hf Hf Hf O O Hf O O Hf Hf Hf Hf Hf Hf Hf O O O Hf Hf Hf O O O O O O Hf O O Mg Sc Sc O O O O Sc O O O O Sc O Sc Sc O Mg", "tags": "0100100010110011011101001011001101001001100010000001001000010111011011111122122211121122122121122121112221121222221121222221212221111111211112121111111111111111111", "positions_angstrom": [[7.891, 5.193, 6.59], [9.339, 1.902, 10.736], [6.822, 0.282, 8.319], [1.609, 0.13, 8.27], [1.81, 2.076, 10.494], [0.536, 1.276, 6.148], [8.693, 3.921, 7.254], [8.406, 7.182, 8.291], [2.159, 9.868, 10.777], [0.491, 7.145, 8.183], [8.896, 4.697, 10.382], [7.857, 1.822, 10.102], [2.058, 3.404, 5.64], [9.74, 7.282, 9.229], [9.744, 6.125, 10.357], [7.058, 9.127, 10.277], [4.563, 2.6, 8.528], [1.175, 8.533, 10.924], [2.615, 3.532, 10.43], [7.523, 4.84, 11.093], [5.439, 8.671, 8.023], [8.157, 8.815, 15.852], [3.94, 5.146, 5.501], [1.858, 6.798, 5.91], [2.127, 4.792, 9.538], [4.308, 0.776, 6.2], [3.834, 5.305, 12.254], [7.991, 7.325, 15.274], [6.03, 9.64, 9.173], [7.02, 7.79, 6.117], [2.759, 8.458, 14.659], [3.879, 0.82, 12.307], [7.302, 1.797, 8.585], [6.472, 3.957, 16.142], [4.41, 7.724, 5.755], [0.564, 7.515, 6.587], [2.448, 6.875, 14.627], [9.622, 7.086, 5.959], [4.414, 2.258, 5.451], [3.585, 10.477, 11.051], [9.337, 0.81, 11.93], [1.221, 1.483, 9.072], [6.127, 2.892, 8.626], [3.434, 6.524, 6.237], [5.094, 4.688, 12.93], [3.928, 3.719, 7.574], [5.436, 10.142, 5.842], [4.317, 1.161, 7.791], [8.194, 6.815, 6.71], [3.628, 3.622, 5.985], [8.135, 2.38, 7.302], [0.601, 8.578, 12.38], [0.884, 2.815, 6.569], [3.536, 6.479, 7.847], [10.181, 8.666, 10.043], [1.424, 10.497, 6.648], [8.848, 4.271, 8.814], [2.868, 0.084, 5.912], [5.616, 8.594, 6.406], [10.184, 1.249, 9.487], [0.703, 9.109, 6.329], [2.956, 6.286, 13.163], [2.748, 3.94, 12.001], [4.687, 10.177, 9.997], [10.112, 3.799, 6.48], [4.021, 2.837, 10.005], [2.98, 6.217, 9.45], [1.507, 2.741, 8.085], [4.044, 5.897, 10.688], [6.823, 9.633, 16.199], [3.128, 10.312, 18.401], [2.087, 7.422, 10.149], [1.782, 9.409, 18.658], [0.634, 10.067, 16.243], [10.104, 0.702, 22.02], [8.356, 10.085, 21.733], [1.133, 6.524, 17.849], [6.604, 9.763, 23.545], [8.355, 7.362, 21.541], [8.351, 2.112, 21.533], [1.465, 1.365, 16.003], [9.105, 9.56, 14.664], [6.535, 3.589, 19.463], [4.853, 8.616, 23.122], [10.08, 3.551, 19.669], [10.072, 0.967, 19.947], [1.352, 8.618, 23.125], [1.352, 4.839, 21.735], [2.982, 5.937, 15.839], [4.853, 10.086, 21.73], [8.352, 3.363, 23.119], [3.132, 3.498, 19.885], [8.354, 4.837, 21.733], [8.967, 8.696, 17.324], [6.586, 4.915, 17.971], [3.104, 2.07, 23.489], [3.108, 7.322, 23.498], [5.026, 6.318, 17.869], [6.603, 5.951, 22.024], [3.098, 6.642, 19.651], [10.113, 4.947, 18.132], [3.157, 0.904, 19.679], [4.851, 4.838, 21.734], [6.6, 7.323, 23.493], [6.602, 2.071, 23.487], [1.497, 4.029, 17.926], [7.713, 2.002, 14.373], [4.849, 7.363, 21.538], [4.422, 9.341, 18.539], [4.851, 2.112, 21.533], [10.099, 2.069, 23.492], [1.352, 10.087, 21.732], [3.102, 0.702, 22.018], [1.35, 7.365, 21.543], [6.774, 8.727, 19.245], [8.356, 2.221, 19.394], [8.354, 8.615, 23.124], [8.462, 3.418, 15.607], [3.102, 9.764, 23.545], [1.349, 2.114, 21.535], [4.852, 3.363, 23.119], [10.105, 9.762, 23.549], [10.1, 7.32, 23.501], [1.357, 2.603, 19.483], [10.102, 5.953, 22.027], [1.188, 7.618, 19.472], [1.351, 3.365, 23.121], [6.605, 0.7, 22.017], [3.102, 5.953, 22.026], [8.372, 7.55, 19.338], [8.266, 6.083, 17.976], [10.144, 2.22, 15.4], [6.618, 6.264, 19.924], [2.992, 5.429, 17.755], [5.072, 7.574, 19.416], [4.825, 2.484, 19.422], [6.602, 4.511, 23.547], [10.101, 6.238, 19.886], [9.895, 4.894, 16.126], [8.41, 0.771, 17.973], [3.105, 0.633, 17.018], [10.102, 4.51, 23.549], [10.172, 10.248, 18.15], [3.101, 4.511, 23.549], [3.092, 2.44, 15.01], [6.946, 4.47, 12.835], [0.922, 9.114, 14.418], [6.508, 10.364, 18.008], [8.46, 3.532, 17.749], [1.226, 0.745, 13.89], [5.442, 1.539, 17.668], [4.371, 3.839, 17.687], [4.875, 2.67, 16.191], [9.998, 8.78, 19.605], [9.78, 3.428, 11.064], [0.793, 6.967, 14.585], [6.586, 1.038, 19.923], [9.457, 6.187, 14.755], [0.785, 1.518, 17.882], [9.281, 0.958, 14.057], [2.568, 2.024, 13.227], [8.425, 4.677, 14.011], [8.696, 9.611, 11.092]]}, "structure_after_r2SCAN": {"cell_angstrom": [10.5, 10.5, 29.0], "elements": "O Si O O O O Si O O O Si O O Si O O Si Si Si O O Si O O O Si Si O Si O O O Si O O Si Si O O Si O Si O Si O O O O Si Si O O Si O O Si O O Si O O O O O O O Si O O O Si O O O Hf O O O O O Hf O O Hf O O Hf O O O Hf O O O Hf O O O Hf O Hf O O O O O O O O O O O Hf O O Hf Hf Hf O O Hf O O Hf Hf Hf Hf Hf Hf Hf O O O Hf Hf Hf O O O O O O Hf O O Mg Sc Sc O O O O Sc O O O O Sc O Sc Sc O Mg", "tags": "0100100010110011011101001011001101001001100010000001001000010111011011111122122211121122122121122121112221121222221121222221212221111111211112121111111111111111111", "positions_angstrom": [[7.891, 5.193, 6.59], [9.335, 1.922, 10.678], [6.822, 0.282, 8.319], [1.609, 0.13, 8.27], [1.771, 2.146, 10.483], [0.536, 1.276, 6.148], [8.693, 3.921, 7.254], [8.406, 7.182, 8.291], [2.152, 9.875, 10.881], [0.491, 7.145, 8.183], [8.851, 4.704, 10.385], [7.846, 1.866, 10.088], [2.058, 3.404, 5.64], [9.74, 7.282, 9.229], [9.706, 6.142, 10.371], [7.089, 9.162, 10.279], [4.563, 2.6, 8.528], [1.099, 8.583, 10.898], [2.573, 3.6, 10.352], [7.449, 4.801, 11.034], [5.439, 8.671, 8.023], [8.2, 9.293, 15.625], [3.94, 5.146, 5.501], [1.858, 6.798, 5.91], [2.093, 4.861, 9.467], [4.308, 0.776, 6.2], [3.858, 5.391, 12.198], [8.023, 7.804, 15.047], [6.03, 9.64, 9.173], [7.02, 7.79, 6.117], [2.857, 8.847, 14.165], [4.003, 0.826, 12.277], [7.302, 1.797, 8.585], [6.593, 4.525, 15.82], [4.41, 7.724, 5.755], [0.564, 7.515, 6.587], [2.546, 7.268, 14.414], [9.622, 7.086, 5.959], [4.414, 2.258, 5.451], [3.636, 10.368, 11.132], [9.361, 0.837, 11.858], [1.221, 1.483, 9.072], [6.127, 2.892, 8.626], [3.434, 6.524, 6.237], [5.069, 4.68, 12.899], [3.928, 3.719, 7.574], [5.436, 10.142, 5.842], [4.317, 1.161, 7.791], [8.194, 6.815, 6.71], [3.628, 3.622, 5.985], [8.135, 2.38, 7.302], [0.308, 8.702, 12.274], [0.884, 2.815, 6.569], [3.536, 6.479, 7.847], [10.165, 8.706, 9.943], [1.424, 10.497, 6.648], [8.848, 4.271, 8.814], [2.868, 0.084, 5.912], [5.616, 8.594, 6.406], [10.17, 1.289, 9.418], [0.703, 9.109, 6.329], [2.991, 6.456, 13.028], [2.724, 4.08, 11.901], [4.646, 10.077, 9.984], [10.112, 3.799, 6.48], [3.984, 2.888, 9.979], [2.96, 6.272, 9.439], [1.507, 2.741, 8.085], [4.066, 5.959, 10.622], [6.895, 10.18, 15.907], [3.193, 10.897, 18.166], [2.042, 7.455, 10.17], [1.859, 10.004, 18.461], [0.716, 10.528, 16.026], [10.179, 1.364, 21.733], [8.431, 10.748, 21.446], [1.241, 7.072, 17.604], [6.679, 10.426, 23.258], [8.43, 8.024, 21.254], [8.427, 2.775, 21.246], [1.528, 1.843, 15.752], [9.171, 9.992, 14.438], [6.616, 4.21, 19.146], [4.928, 9.278, 22.835], [10.164, 4.166, 19.373], [10.137, 1.591, 19.657], [1.428, 9.28, 22.839], [1.427, 5.502, 21.448], [3.139, 6.458, 15.676], [4.928, 10.749, 21.443], [8.428, 4.026, 22.832], [3.209, 4.19, 19.485], [8.429, 5.499, 21.446], [9.008, 9.237, 17.09], [6.655, 5.523, 17.649], [3.18, 2.733, 23.202], [3.183, 7.984, 23.211], [5.097, 6.903, 17.624], [6.678, 6.613, 21.737], [3.175, 7.232, 19.414], [10.194, 5.548, 17.841], [3.228, 1.553, 19.381], [4.926, 5.501, 21.447], [6.675, 7.985, 23.206], [6.677, 2.734, 23.2], [1.54, 4.567, 17.577], [7.73, 2.66, 13.927], [4.924, 8.026, 21.251], [4.496, 9.951, 18.319], [4.926, 2.775, 21.246], [10.175, 2.732, 23.205], [1.428, 10.75, 21.446], [3.178, 1.364, 21.731], [1.425, 8.028, 21.256], [6.849, 9.33, 18.947], [8.43, 2.83, 19.104], [8.43, 9.278, 22.837], [8.587, 3.984, 15.343], [3.177, 10.426, 23.259], [1.425, 2.777, 21.249], [4.927, 4.026, 22.832], [10.18, 10.424, 23.262], [10.176, 7.982, 23.214], [1.43, 3.206, 19.174], [10.178, 6.616, 21.74], [1.263, 8.208, 19.206], [1.426, 4.028, 22.834], [6.68, 1.362, 21.731], [3.177, 6.616, 21.739], [8.442, 8.144, 19.054], [8.343, 6.658, 17.695], [10.136, 2.639, 15.157], [6.706, 6.886, 19.64], [3.075, 5.945, 17.608], [5.155, 8.178, 19.149], [4.92, 3.098, 19.098], [6.677, 5.174, 23.26], [10.169, 6.848, 19.595], [9.952, 5.449, 15.821], [8.475, 1.355, 17.691], [3.149, 1.122, 16.742], [10.178, 5.173, 23.262], [10.218, 10.816, 17.908], [3.176, 5.174, 23.262], [3.146, 2.87, 14.761], [6.986, 4.344, 12.82], [0.975, 9.533, 14.246], [6.573, 10.956, 17.719], [8.55, 4.104, 17.458], [1.287, 1.113, 13.678], [5.498, 2.127, 17.329], [4.515, 4.424, 17.375], [4.956, 3.295, 15.852], [10.07, 9.379, 19.352], [9.762, 3.447, 11.052], [0.906, 7.412, 14.512], [6.647, 1.673, 19.614], [9.504, 6.721, 14.408], [0.855, 2.068, 17.606], [9.24, 1.406, 13.865], [2.754, 2.214, 13.018], [8.515, 5.195, 13.716], [8.747, 9.522, 11.266]]}, "run_times": ["melt and quench of 2 cells with the learned potential PET-MAD, 64 runs (163 atoms): 2,967 to 6,470 s each on 4 vCPUs (AMD EPYC, Intel Xeon).", "r²SCAN relaxation, 128 runs (163 atoms): 99 to 826 s each on 16 vCPUs (AMD EPYC, Intel Xeon).", "HSE06 single point, 4 runs (163 atoms): 669 to 952 s each on 16 vCPUs (Intel Xeon)."]}